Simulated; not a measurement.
{"formula": "CaPtO3", "space_group": "Cmcm", "property": "a first look at the mean thermal expansion and, from orthorhombic up, each axis's", "method": {"name": "quasi-harmonic phonons in a learned potential, starting from the crystal as relaxed in r²SCAN", "program": "the learned potential PET-MAD", "settings": {"potential": "PET-MAD"}, "run_in": "PET-MAD", "by_quantity": ["bulk modulus: PET-MAD, Reuss's bound at 300 K, on a structure that the potential relaxed and DFT didn't", "Grüneisen parameter: PET-MAD, quasi-harmonic to first order, on a structure that the potential relaxed and DFT didn't, at 300 K", "heat capacity: PET-MAD, quasi-harmonic to first order, at constant pressure, on a structure that the potential relaxed and DFT didn't, at 300 K", "linear thermal expansion: PET-MAD, quasi-harmonic to first order, on a structure that the potential relaxed and DFT didn't, at 300 K; a mean over directions", "mean linear thermal expansion: PET-MAD, quasi-harmonic to first order, on a structure that the potential relaxed and DFT didn't; a mean over directions"], "in_general": "The potential, not DFT, relaxes the crystal, whose phonons are calculated with it pulled and pushed. Grüneisen's relation gives the expansion, at the volume of 0 K. A potential's phonons can change erratically with strain. Which axis expands most is often wrong. The potential gives the forces and stresses. Our own scripts relax the crystal and take its compliance and force constants by finite differences, phonopy interpolates those, and the scripts sum over the modes.", "caveats": ["This first-order formula was chosen here over the full quasi-harmonic one because it matched measured expansions better, and this crystal may have been among those compared."]}, "caution": "Some of these results are doubtful; see the notes after them.", "values": {"mean_linear_thermal_expansion_at_300_K_by_a_learned_potential_in_10⁻⁶/K": 7.1, "mean_linear_thermal_expansion_from_300_to_1000_K_by_a_learned_potential_in_10⁻⁶/K": 8.6, "mean_Grüneisen_parameter_at_300_K_by_a_learned_potential": 1.19, "thermal_pressure_coefficient_at_300_K_by_a_learned_potential_in_MPa/K": 3.28, "Reuss_bulk_modulus_at_300_K_by_a_learned_potential_in_GPa": "151.1 (and 157.3 at 0 K without vibrations)", "heat_capacity_at_constant_pressure_at_300_K_by_a_learned_potential_in_J/(K·mol_of_atoms)": 19.2, "thermal_expansion_along_a_at_300_K_by_a_learned_potential_in_10⁻⁶/K": 5.6, "thermal_expansion_along_b_at_300_K_by_a_learned_potential_in_10⁻⁶/K": 5.0, "thermal_expansion_along_c_at_300_K_by_a_learned_potential_in_10⁻⁶/K": 10.8}, "structure": {"cell": {"a": 3.142, "b": 9.892, "c": 7.35}, "sites": [["Ca", "4c", 0, 0.2496, 0.25], ["Pt", "4a", 0, 0, 0], ["O", "4c", 0, 0.9168, 0.25], ["O", "8f", 0, 0.372, 0.5473]], "relaxed_in": "r²SCAN", "starting_structure": "a measured one from the Crystallography Open Database"}, "notes_on_the_results": {"notes": ["Thermal expansion, quasi-harmonic to first order, in the learned potential PET-MAD, which learned r²SCAN. The potential itself relaxed the crystal, to 11.46 Å³ per atom, and every value here is for that structure, which DFT didn't relax. The phonons are on a dense mesh, with the crystal pulled and pushed a little. The axes are those of its cell in Cmcm, with a = 3.15, b = 9.91 and c = 7.33 Å. The values along them are very unsure: the length of our pulls alone can part two equivalent directions by 10 × 10⁻⁶/K, as it did when hcp Zr was treated as orthorhombic. It leaves out electrons, spins, defects, melting and other changes of phase, and any anharmonicity beyond the modes' shift with strain.", "At 300 K the mean linear coefficient is 7.1 × 10⁻⁶/K: 5.6 along a, 5.0 along b and 10.8 along c. The mean coefficient is 2.7 at 100 K, 5.5 at 200 K, 7.9 at 400 K, 8.4 at 500 K, 8.8 at 700 K, 9.1 at 1000 K and 9.2 at 1300 K, and averages 8.6 from 300 to 1000 K. The modes and the stiffness are kept as at 0 K, so a real crystal's coefficient usually rises further when hot.", "At 300 K the coefficient is the mean Grüneisen parameter, 1.19, times the heat capacity, 2.75 J/(K cm³), over three times the bulk modulus, 153.1 GPa by Reuss's bound, all at the volume that zero-point motion gives at 0 K. The first two multiply to the thermal pressure coefficient, by which the pressure rises at fixed volume: 3.28 MPa/K.", "The lowest third of the modes, at 162 cm⁻¹ on average and with 49% of their kinetic energy on Pt, have a Grüneisen parameter of 1.29, and add 3.2 × 10⁻⁶/K to the mean coefficient. For the middle third (363 cm⁻¹, 73% on O) those are 1.07 and 2.2, and for the highest (559 cm⁻¹, 95% on O) 1.21 and 1.8.", "If the cell were held, the thermal pressure would grow by 2.98 along a, 2.82 along b and 4.29 along c, in MPa/K. The compliances that turn that into strain, at the volume of 0 K, are S₁₁ = 3.35, S₂₂ = 6.15, S₃₃ = 3.87, S₁₂ = −1.38, S₁₃ = −0.11 and S₂₃ = −1.93 per TPa.", "Zero-point motion changes the static crystal's volume by +0.72%, and warming to 300 K by a further +0.35%. That takes the bulk modulus from the static crystal's 157.3 GPa to 151.1. The heat capacity at 300 K is 19.1 J/(K·mol of atoms) at constant volume, and 19.2 at constant pressure."], "on_the_method": {"caveats": ["The phonons are on a dense mesh, with the crystal pulled and pushed a little. The axes are those of its cell in Cmcm, with a = 3.15, b = 9.91 and c = 7.33 Å. The values along them are very unsure: the length of our pulls alone can part two equivalent directions by 10 × 10⁻⁶/K, as it did when hcp Zr was treated as orthorhombic. It leaves out electrons, spins, defects, melting and other changes of phase, and any anharmonicity beyond the modes' shift with strain."]}}, "run_times": {"this_calculation": ["The learned potential PET-MAD, relaxation (10 atoms): 9 s on 4 vCPUs (Intel Xeon).", "The learned potential PET-MAD, relaxation, and quasi-harmonic phonons in supercells (10-atom unit cell): 2.8 min on 4 vCPUs (Intel Xeon).", "Together these used 12 vCPU-minutes."]}}